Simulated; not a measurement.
{"formula": "BaAlCl5", "space_group": "C2/c", "property": "relaxed structure and formation energy", "method": {"name": "r²SCAN+rVV10", "program": "dft"}, "notes": ["A learned potential took the relaxation's first steps, and DFT finished it. No distortion of lower symmetry was looked for, except any that an order of spins or orbitals brings, so the crystal may be unstable against one.", "The hull is built from a list of measured and predicted phases of these elements, in the same method. Most of those were relaxed by a learned potential and then loosely by DFT, which in a few left the potential's cell as it was.", "A label such as Cl1 counts that element's sites, in the structure's order.", "The formation energy is relative to bcc Ba, fcc Al and Cl₂ molecules.", "Our list of phases has no other structure of this formula, so none was compared.", "The gap of a halide in r²SCAN+rVV10 is typically 25 to 35% too narrow, by our tests."], "structure": {"cell": {"a": 10.605, "b": 9.38, "c": 11.152, "beta": 118.19}, "sites": [["Ba", "4c", 0.25, 0.25, 0], ["Al", "4e", 0, 0.1918, 0.25], ["Cl", "4e", 0, 0.6624, 0.25], ["Cl", "8f", 0.1386, 0.3246, 0.2074], ["Cl", "8f", 0.1262, 0.0652, 0.4279]], "relaxed_in": "r²SCAN+rVV10", "before_relaxation": {"source": "a calculated one from the Alexandria database", "space_group": "C2/c", "cell": {"a": 11.268, "b": 10.21, "c": 11.165, "beta": 119.95}, "sites": [["Ba", "4c", 0.25, 0.25, 0], ["Al", "4e", 0, 0.1635, 0.25], ["Cl", "4e", 0, 0.6569, 0.25], ["Cl", "8f", 0.1197, 0.2887, 0.1947], ["Cl", "8f", 0.1355, 0.0452, 0.427]]}}, "values": {"formation_energy_eV_per_atom": -2.249, "energy_above_hull_meV_per_atom": 119, "cohesive_energy_eV_per_atom": 4.04, "band_gap_eV": 5.29, "gap_is_direct": true, "least_direct_gap_eV": 5.29, "density_g_per_cm3": 2.32, "volume_Å3_per_atom": 34.92, "magnetic_order": "none", "dimensions_of_bonding": 3, "is_polar": false, "nearest_neighbours_Å": {"Al–Cl": 2.14, "Ba–Cl": 2.91}, "neighbours": {"Ba": "6 Cl (2 at 2.91, 2 at 3.13 and 2 at 3.18 Å) [BaCl₆ octahedron, angles 81 to 99°]", "Al": "4 Cl (2 at 2.14 and 2 at 2.15 Å) [AlCl₄ tetrahedron]", "Cl1": "2 Ba at 2.91 Å (147° apart)", "Cl2": "1 Al at 2.14 Å and 1 Ba at 3.13 Å", "Cl3": "1 Al at 2.15 Å and 1 Ba at 3.18 Å"}, "lowest_mixture_of_other_formulas": [{"formula": "BaAl2Cl8", "space_group": "P2/c", "share_of_atoms": 0.786, "formation_energy_eV_per_atom": -2.188, "structure_is_from": "the Materials Project"}, {"formula": "BaCl2", "space_group": "Pnma", "share_of_atoms": 0.214, "formation_energy_eV_per_atom": -3.03, "structure_is_from": "the Materials Project"}], "energy_above_that_mixture_meV_per_atom": 119}, "notes_on_the_results": {"notes": ["Through its 6 Cl, Ba shares corners with 2 Ba (Ba–Cl–Ba 147°) and 4 Al. Through its 4 Cl, Al shares corners with 4 Ba.", "No moments survive from a start with parallel spins.", "The band gap is direct, at Γ."], "on_the_method": {"known_error": "On compounds with a large volume per atom in our tests, it missed measured formation enthalpies by 0.06 eV per atom and volumes by 1.7% on average. Its competing phases and elements may have used any of our builds. Put on one zero, their energies agreed within 0.13 meV per atom in nine of ten, but about one magnetic run in fifty ended in another state."}}, "run_times": {"relaxation_and_ground_state": ["The learned potential PET-MAD, first guess at the structure, which DFT may not use (14 atoms): 8 s on 4 vCPUs (AMD EPYC).", "r²SCAN+rVV10 single point (14 atoms, 18 k-points, spin-polarised): 29 s on 4 vCPUs (Intel Xeon).", "r²SCAN+rVV10 single point (14 atoms, 98 k-points): 11 s on 16 vCPUs (Intel Xeon).", "r²SCAN+rVV10 relaxation (14 atoms, 18 k-points, 8 steps): 13 s on 16 vCPUs (Intel Xeon).", "r²SCAN+rVV10 single point with band energies, 2 runs (14 atoms, 30 k-points): 10 s (bands at 51 k-points) and 10 s (bands at 27 k-points) on 16 vCPUs (Intel Xeon).", "Together these used 14 vCPU-minutes."]}}